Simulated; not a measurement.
{"series": "Ions by the loss of Cl from MCl(CNMe), in the gas", "what_changes": "the central atom, M", "about": "These values are gathered from the members' own records, and the series may have further members that aren't given here. A pair of members is compared in the methods that have both. The methods disagree on it if two put it in opposite orders, each by more than any stated margin, and it's otherwise too close to tell if one is within that margin. Signs are counted likewise. A percentage is null where the mean size is within the margin. Agreement between methods doesn't show that they're right.", "quantities": [{"quantity": "the threshold at 0 K of dissociative attachment, with the electron on what is lost, in eV", "methods_and_checks": ["A threshold is the least energy that an electron has to bring for the parts at rest, with no barrier or resonance calculated, and a negative one means that the step gives out energy. Single points in PySCF, in a triple-zeta basis with diffuse functions (quadruple zeta for CCSD(T)), on ωB97X-D3(BJ) structures, with a shared spin–orbit shift and, unless the value is vertical, zero-point energy. A member may never have been made. Each ion has the lowest form that any start reached. Other isomers weren't searched for, and may lie lower. Thresholds of attachment aren't checked against measurements."], "members": [{"member": "e⁻ + CuCl(CNMe) → Cu(CNMe) + Cl⁻", "ωB97M-V": 1.68, "PBE0-D3(BJ)": 1.67, "r²SCAN-D4": 1.73, "B2GP-PLYP-D3(BJ)": 1.78, "CCSD(T)": 1.82}, {"member": "e⁻ + AgCl(CNMe) → Ag(CNMe) + Cl⁻", "ωB97M-V": 1.03, "PBE0-D3(BJ)": 0.98, "r²SCAN-D4": 1.02, "B2GP-PLYP-D3(BJ)": 1.03, "CCSD(T)": 1.02}, {"member": "e⁻ + AuCl(CNMe) → Au(CNMe) + Cl⁻", "ωB97M-V": 1.21, "PBE0-D3(BJ)": 1.28, "r²SCAN-D4": 1.27, "B2GP-PLYP-D3(BJ)": 1.28, "CCSD(T)": 1.21}], "agreement": {"margin": 0.05, "all methods": {"on_each_member's_sign": {"agree": 3, "disagree": 0}, "on_each_pair's_order": {"agree": 3, "disagree": 0}}, "PBE0-D3(BJ) against ωB97M-V": {"on_each_member's_sign": {"agree": 3, "disagree": 0}, "on_each_pair's_order": {"agree": 3, "disagree": 0}, "mean_difference": 0.00333, "mean_absolute_difference_as_percent_of_the_mean_size": 3.3, "mean_absolute_difference_in_changes_between_members_as_percent_of_their_mean_size": 18.5}, "r²SCAN-D4 against ωB97M-V": {"on_each_member's_sign": {"agree": 3, "disagree": 0}, "on_each_pair's_order": {"agree": 3, "disagree": 0}, "mean_difference": 0.0333, "mean_absolute_difference_as_percent_of_the_mean_size": 3.1, "mean_absolute_difference_in_changes_between_members_as_percent_of_their_mean_size": 10.8}, "B2GP-PLYP-D3(BJ) against ωB97M-V": {"on_each_member's_sign": {"agree": 3, "disagree": 0}, "on_each_pair's_order": {"agree": 3, "disagree": 0}, "mean_difference": 0.0567, "mean_absolute_difference_as_percent_of_the_mean_size": 4.3, "mean_absolute_difference_in_changes_between_members_as_percent_of_their_mean_size": 15.4}, "CCSD(T) against ωB97M-V": {"on_each_member's_sign": {"agree": 3, "disagree": 0}, "on_each_pair's_order": {"agree": 3, "disagree": 0}, "mean_difference": 0.0433, "mean_absolute_difference_as_percent_of_the_mean_size": 3.8, "mean_absolute_difference_in_changes_between_members_as_percent_of_their_mean_size": 23.1}}}, {"quantity": "the threshold at 0 K of dissociative ionisation, in eV", "methods_and_checks": ["A threshold is the least energy that an electron has to bring for the parts at rest, with no barrier or resonance calculated, and a negative one means that the step gives out energy. Single points in PySCF, in a triple-zeta basis with diffuse functions (quadruple zeta for CCSD(T)), on ωB97X-D3(BJ) structures, with a shared spin–orbit shift and, unless the value is vertical, zero-point energy. A member may never have been made. Each ion has the lowest form that any start reached. Other isomers weren't searched for, and may lie lower. The check that follows covers only the members that are marked as within it. On 16 measured thresholds of dissociative ionisation (of halomethanes, three hydrides and three carbonyls), ωB97M-V is off by a mean of 0.25 eV (2.1%), which passes the limit of 3% that was set beforehand, as do its trends."], "members": [{"member": "e⁻ + CuCl(CNMe) → Cu(CNMe)⁺ + Cl + 2 e⁻", "ωB97M-V": 10.6, "PBE0-D3(BJ)": 10.7, "r²SCAN-D4": 11.12, "B2GP-PLYP-D3(BJ)": 10.72, "CCSD(T)": 10.74}, {"member": "e⁻ + AgCl(CNMe) → Ag(CNMe)⁺ + Cl + 2 e⁻", "ωB97M-V": 9.86, "PBE0-D3(BJ)": 9.98, "r²SCAN-D4": 10.24, "B2GP-PLYP-D3(BJ)": 9.94, "CCSD(T)": 9.97}, {"member": "e⁻ + AuCl(CNMe) → Au(CNMe)⁺ + Cl + 2 e⁻", "ωB97M-V": 10.98, "PBE0-D3(BJ)": 11.13, "r²SCAN-D4": 11.4, "B2GP-PLYP-D3(BJ)": 11.1, "CCSD(T)": 11.08}], "agreement": {"margin": 0.05, "all methods": {"on_each_member's_sign": {"agree": 3, "disagree": 0}, "on_each_pair's_order": {"agree": 3, "disagree": 0}}, "PBE0-D3(BJ) against ωB97M-V": {"on_each_member's_sign": {"agree": 3, "disagree": 0}, "on_each_pair's_order": {"agree": 3, "disagree": 0}, "mean_difference": 0.123, "mean_absolute_difference_as_percent_of_the_mean_size": 1.2, "mean_absolute_difference_in_changes_between_members_as_percent_of_their_mean_size": 4.5}, "r²SCAN-D4 against ωB97M-V": {"on_each_member's_sign": {"agree": 3, "disagree": 0}, "on_each_pair's_order": {"agree": 3, "disagree": 0}, "mean_difference": 0.44, "mean_absolute_difference_as_percent_of_the_mean_size": 4.2, "mean_absolute_difference_in_changes_between_members_as_percent_of_their_mean_size": 12.5}, "B2GP-PLYP-D3(BJ) against ωB97M-V": {"on_each_member's_sign": {"agree": 3, "disagree": 0}, "on_each_pair's_order": {"agree": 3, "disagree": 0}, "mean_difference": 0.107, "mean_absolute_difference_as_percent_of_the_mean_size": 1.0, "mean_absolute_difference_in_changes_between_members_as_percent_of_their_mean_size": 3.6}, "CCSD(T) against ωB97M-V": {"on_each_member's_sign": {"agree": 3, "disagree": 0}, "on_each_pair's_order": {"agree": 3, "disagree": 0}, "mean_difference": 0.117, "mean_absolute_difference_as_percent_of_the_mean_size": 1.1, "mean_absolute_difference_in_changes_between_members_as_percent_of_their_mean_size": 3.6}}}, {"quantity": "the threshold at 0 K of dissociative attachment, with the electron on what remains, in eV", "methods_and_checks": ["A threshold is the least energy that an electron has to bring for the parts at rest, with no barrier or resonance calculated, and a negative one means that the step gives out energy. Single points in PySCF, in a triple-zeta basis with diffuse functions (quadruple zeta for CCSD(T)), on ωB97X-D3(BJ) structures, with a shared spin–orbit shift and, unless the value is vertical, zero-point energy. A member may never have been made. Each ion has the lowest form that any start reached. Other isomers weren't searched for, and may lie lower. Thresholds of attachment aren't checked against measurements."], "members": [{"member": "e⁻ + CuCl(CNMe) → Cu(CNMe)⁻ (as loosely held pieces) + Cl", "note": "Cu(CNMe)⁻ has 1 stretched or broken Cu–C bond (6.15 Å). Without the long bond, its pieces are Cu (Hirshfeld charge -0.84) and C2H3N (Hirshfeld charge -0.16). So this value isn't comparable with an intact ion's.", "ωB97M-V": 4.37, "PBE0-D3(BJ)": 4.38, "r²SCAN-D4": 4.71, "B2GP-PLYP-D3(BJ)": 4.53, "CCSD(T)": 4.44}, {"member": "e⁻ + AgCl(CNMe) → Ag(CNMe)⁻ (as loosely held pieces) + Cl", "note": "Ag(CNMe)⁻ has 1 stretched or broken Ag–C bond (6.17 Å). Without the long bond, its pieces are Ag (Hirshfeld charge -0.84) and C2H3N (Hirshfeld charge -0.16). So this value isn't comparable with an intact ion's.", "ωB97M-V": 3.33, "PBE0-D3(BJ)": 3.24, "r²SCAN-D4": 3.37, "B2GP-PLYP-D3(BJ)": 3.21, "CCSD(T)": 3.07}, {"member": "e⁻ + AuCl(CNMe) → Au(CNMe)⁻ (as loosely held pieces) + Cl", "note": "Au(CNMe)⁻ has 1 stretched or broken Au–C bond (6.01 Å). Without the long bond, its pieces are Au (Hirshfeld charge -0.84) and C2H3N (Hirshfeld charge -0.16). So this value isn't comparable with an intact ion's. ωB97M-V is 0.38 eV from CCSD(T) for this value, so the main value is unsure.", "ωB97M-V": 3.22, "PBE0-D3(BJ)": 3.24, "r²SCAN-D4": 3.33, "B2GP-PLYP-D3(BJ)": 3.07, "CCSD(T)": 2.85}], "agreement": {"margin": 0.05, "all methods": {"on_each_member's_sign": {"agree": 3, "disagree": 0}, "on_each_pair's_order": {"agree": 2, "disagree": 0, "too_close_to_tell": 1}}, "PBE0-D3(BJ) against ωB97M-V": {"on_each_member's_sign": {"agree": 3, "disagree": 0}, "on_each_pair's_order": {"agree": 2, "disagree": 0, "too_close_to_tell": 1}, "mean_difference": -0.02, "mean_absolute_difference_as_percent_of_the_mean_size": 1.1, "mean_absolute_difference_in_changes_between_members_as_percent_of_their_mean_size": 9.6}, "r²SCAN-D4 against ωB97M-V": {"on_each_member's_sign": {"agree": 3, "disagree": 0}, "on_each_pair's_order": {"agree": 2, "disagree": 0, "too_close_to_tell": 1}, "mean_difference": 0.163, "mean_absolute_difference_as_percent_of_the_mean_size": 4.5, "mean_absolute_difference_in_changes_between_members_as_percent_of_their_mean_size": 26.1}, "B2GP-PLYP-D3(BJ) against ωB97M-V": {"on_each_member's_sign": {"agree": 3, "disagree": 0}, "on_each_pair's_order": {"agree": 3, "disagree": 0}, "mean_difference": -0.0367, "mean_absolute_difference_as_percent_of_the_mean_size": 3.9, "mean_absolute_difference_in_changes_between_members_as_percent_of_their_mean_size": 27.0}, "CCSD(T) against ωB97M-V": {"on_each_member's_sign": {"agree": 3, "disagree": 0}, "on_each_pair's_order": {"agree": 3, "disagree": 0}, "mean_difference": -0.187, "mean_absolute_difference_as_percent_of_the_mean_size": 6.4, "mean_absolute_difference_in_changes_between_members_as_percent_of_their_mean_size": 38.3}}}]}